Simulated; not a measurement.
{"formula": "Lu2Fe17", "space_group": "P6_3/mmc", "property": "Bader charges", "method": {"name": "r²SCAN, with Bader's analysis of the density", "program": "our DFT code", "known_error": "In our tests on over 100 crystals, our DFT code's and VASP's mean charges of an element differed by 0.01 e in the median, and by about 0.3 e at most, in perchlorates, where our DFT code's match a calculation with all the electrons."}, "notes": ["Sites are numbered by element in the order of the structure's list, and are given only where an element's atoms differ by 0.05 e or more.", "A Bader charge is not an oxidation state: in a salt it's usually smaller, and in an alloy it also counts how the atoms share the space.", "Our own script averages the atoms' charges, and gives any maximum of the density on a bond between two like atoms of a non-metal or metalloid to those atoms.", "Electrons between the atoms, as in an electride, count as an atom's unless the density has a maximum there.", "The remaining notes are on the crystal's structure and ground state.", "r²SCAN puts the magnetic metals Cr, Fe and Co too low in energy beside many of their compounds, so one that has been made can seem unstable, most of all where that element is among its competing phases.", "r²SCAN can give a metal moments that are too large, or that the real one lacks, and can choose the wrong order."], "structure": {"cell": {"a": 8.488, "c": 8.204}, "sites": [["Lu", "2b", 0, 0, 0.25], ["Lu", "2c", "1/3", "2/3", 0.25], ["Fe", "4f", "1/3", "2/3", 0.6053], ["Fe", "6g", 0.5, 0, 0], ["Fe", "12j", 0.3709, 0.0425, 0.25], ["Fe", "12k", 0.1655, 0.331, 0.0207]], "relaxed_in": "r²SCAN", "starting_structure": "a calculated one from the Materials Project"}, "values": {"mean_charges_e": {"Lu": 1.61, "Fe": -0.19}, "charges_of_unlike_sites_e": {"Fe1": 0.06, "Fe2": -0.26, "Fe3": -0.18, "Fe4": -0.25}, "mean_basin_volumes_Å3": {"Lu": 14.4, "Fe": 13.4}}, "ground_state": {"method": "r²SCAN", "program": "our DFT code", "energy_above_hull_meV_per_atom": 29, "magnetic_order": "ferromagnetic"}, "run_times": {"this_property": ["Our DFT code, r²SCAN single point with Bader charges (38 atoms, 6×6×6 k-mesh, spin-polarised): 7.9 min on 16 vCPUs (Intel Xeon)."]}}